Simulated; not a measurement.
{"formula": "NaCl·2H2O", "space_group": "P2_1/c", "property": "Seebeck coefficient against doping and temperature", "of": {"carriers": "electrons"}, "method": {"name": "Boltzmann equation at a constant relaxation time, on HSE06's bands with spin–orbit coupling, as our own script fitted them to its levels and r²SCAN's", "program": "The DFT code and BoltzTraP2 26.3.1", "known_error": "In our only tests with gaps over 1 eV in r²SCAN, on three oxides and TiCoSb, whose gaps reach 2.2 eV, it fell short of all 14 measured coefficients, typically by a third. Our checks add no k-points between the lines that a note describes, so a value can occasionally be off by several times what they show, above all where many bands cross near an edge, as in a supercell."}, "notes": ["Each mass is that of one parabolic band with as many electrons and the same conductivity or Seebeck coefficient.", "The values without an axis are for grains of all orientations side by side. In so low a symmetry the axes are the conductivity's principal ones, which are found anew at each doping and temperature.", "While one sign of carrier conducts, the coefficient depends on how the relaxation time changes with energy, and not on its length. The second set of values has scattering in proportion to the density of states, which in doped crystals missed measurements by more, nearly always falling short, and sometimes had the wrong sign.", "The highest power factor is sought among the dopings of 10¹⁷ to 10²¹ per cm³ that give the coefficient the carriers' own sign, and leave the Fermi level within 0.5 eV of the gap.", "Doping only moves the Fermi level in the static crystal's bands, which is crude at 10²¹ per cm³. Phonon drag and polarons are left out, and whether the crystal can be so doped or so heated isn't calculated.", "The remaining notes are on the crystal's structure and ground state.", "The gap in r²SCAN+rVV10 is typically 20 to 30% too narrow, by our tests."], "structure": {"cell": {"a": 6.281, "b": 10.021, "c": 6.423, "beta": 115.24}, "sites": [["Na", "4e", 0.0183, 0.1692, 0.4535], ["O", "4e", 0.2156, 0.6785, 0.8296], ["O", "4e", 0.2319, 0.0101, 0.7345], ["H", "4e", 0.2248, 0.5874, 0.7798], ["H", "4e", 0.2527, 0.0418, 0.8856], ["H", "4e", 0.3744, 0.6955, 0.9451], ["H", "4e", 0.386, 0.5212, 0.2536], ["Cl", "4e", 0.2904, 0.122, 0.2159]], "relaxed_in": "r²SCAN+rVV10", "starting_structure": "a measured one from the Crystallography Open Database"}, "values": {"net_doping_per_cm3": [1e+18, 1e+19, 1e+20, 1e+21], "seebeck_coefficient_microvolt_per_K": {"300 K": [-398, -207, -65, null], "600 K": [-488, -292, -120, null], "900 K": [-541, -344, -161, null]}, "seebeck_coefficient_with_scattering_by_density_of_states_microvolt_per_K": {"300 K": [-354, -167, -42, null], "600 K": [-441, -247, -85, null], "900 K": [-493, -297, -120, null]}, "seebeck_coefficient_by_axis_microvolt_per_K": {"best conducting": {"300 K": [null, null, -65, null], "600 K": [null, null, -120, null], "900 K": [-542, -345, -162, null]}, "second": {"300 K": [null, -207, -65, null], "600 K": [-488, -292, -120, null], "900 K": [-541, -344, -161, null]}, "third": {"300 K": [-398, -207, -65, null], "600 K": [-488, -292, -120, null], "900 K": [-541, -344, -161, null]}}, "conductivity_over_relaxation_time_1e18_per_ohm_m_s": {"300 K": [0.059, 0.58, 5.6, null], "600 K": [0.057, 0.57, 5.5, null], "900 K": [0.056, 0.56, 5.5, null]}, "conductivity_over_relaxation_time_by_axis_1e18_per_ohm_m_s": {"best conducting": {"300 K": [null, null, 5.7, null], "600 K": [null, null, 5.7, null], "900 K": [0.057, 0.57, 5.6, null]}, "second": {"300 K": [null, 0.59, 5.7, null], "600 K": [0.058, 0.58, 5.6, null], "900 K": [0.057, 0.56, 5.5, null]}, "third": {"300 K": [0.057, 0.56, 5.4, null], "600 K": [0.055, 0.55, 5.4, null], "900 K": [0.054, 0.54, 5.3, null]}}, "fermi_level_above_the_conduction_band_bottom_eV": {"300 K": [-0.05, 0.02, 0.16, null], "600 K": [-0.16, -0.04, 0.14, null], "900 K": [-0.29, -0.11, 0.12, null]}, "conductivity_mass_in_electron_masses": {"300 K": [0.48, 0.48, 0.5, null], "600 K": [0.49, 0.49, 0.51, null], "900 K": [0.5, 0.51, 0.52, null]}, "seebeck_mass_in_electron_masses": {"300 K": [0.47, 0.48, 0.48, null], "600 K": [0.48, 0.48, 0.48, null], "900 K": [0.48, 0.48, 0.49, null]}, "highest_power_factor_over_relaxation_time_1e10_W_per_m_K2_s": {"300 K": 2.9, "600 K": 8.0, "900 K": 14}, "doping_at_that_power_factor_per_cm3": {"300 K": 3e+19, "600 K": 8e+19, "900 K": 1e+20}, "seebeck_coefficient_at_that_power_factor_microvolt_per_K": {"300 K": -133, "600 K": -134, "900 K": -135}, "gap_of_these_bands_eV": 6.62}, "ground_state": {"method": "r²SCAN+rVV10", "program": "dft", "energy_above_hull_meV_per_atom": 6, "magnetic_order": "none"}, "notes_on_the_results": {"notes": ["The bands are r²SCAN's, corrected by a fit to HSE06's own levels at 37 k-points. Near the edges the fit misses a point that is left out of it by about 2 meV, on average.", "The bands have a gap of 6.62 eV, against a gap of 5.78 eV in r²SCAN with spin–orbit coupling.", "Within 0.3 eV of their bottom, the conduction bands have minima at Γ (one valley).", "The sums count the calculated bands' states within 1.2 eV of the band edges, with BoltzTraP2's limit on the Fermi function's argument (fd._FD_XMAX) set to 60. For the second set, our script finds the mean squared velocity at each energy in bins of 0.005 meV, on up to eight randomly shifted k-meshes.", "BoltzTraP2 interpolated the bands from 340 k-points that symmetry leaves distinct, and misses further points near the edges by about 2 meV. The crystal's lattice planes lie up to 10.0 Å apart, so each k-point near a band edge was put on a line of 12 across the zone, at right angles to those planes. As a check, the sums were repeated with lines of half as many, and with a Fourier series that is smoother from one line to the next, each time with other random shifts. That changes the given tables of Seebeck coefficients and conductivities by 5% or less, with a coefficient's size taken as at least 86 μV/K and at most 500. Any that it changes by over 5%, or doesn't give, is null, as is an axis's coefficient wherever its conductivity is. So is any mass or power factor that rests on one, or itself changes by over 10%, or whose best doping isn't settled.", "A Seebeck coefficient is also null where the Fermi level would lie over 0.5 eV beyond the gap, which wasn't calculated."]}, "run_times": {"this_property": ["r²SCAN single point (32 atoms, 32 k-points): 15 s on 4 vCPUs (AMD EPYC).", "r²SCAN single point (32 atoms, 108 k-points): 8 s on 16 vCPUs (AMD EPYC).", "r²SCAN single point with band energies, 3 runs (32 atoms, 32 k-points): from 6 s (bands at 10 k-points) to 17 s (bands at 87 k-points) on 16 vCPUs (AMD EPYC), summing to 31 s.", "r²SCAN+SOC single point with band energies, 5 runs (32 atoms, 32 k-points): from 12 s (bands at 4 k-points) to 42 s (bands at 87 k-points) on 16 vCPUs, summing to 1.8 min.", "Gaussian-process model of a hybrid's correction to the bands, 3 runs: 1 to 2 s each on 4 vCPUs (Intel Xeon), summing to 5 s.", "HSE06+SOC single point with band energies, 2 runs (32 atoms, 12 k-points, light settings): 96 s (bands at 12 k-points) and 2.3 min (bands at 18 k-points) on 16 vCPUs (AMD EPYC).", "r²SCAN+SOC single point with band energies, 2 runs (32 atoms, 32 k-points, bands at 111 k-points): 54 to 56 s each on 16 vCPUs (Intel Xeon).", "BoltzTraP2, band interpolation and Boltzmann transport, 3 runs (32 atoms, 20 bands): from 39 s (340 irreducible k-points) to 46 s (239 irreducible k-points) on 4 vCPUs (AMD EPYC), summing to 2.1 min.", "BoltzTraP2, band interpolation and search for valleys (32 atoms, 20 bands, 124 irreducible k-points): 4 s on 4 vCPUs (AMD EPYC).", "Together these used 2.3 vCPU-hours."]}}